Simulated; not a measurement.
{"formula": "BiGaO3", "space_group": "Pnma", "property": "effective masses", "method": {"name": "r²SCAN without spin–orbit coupling or phonons, as the bare bands' conductivity masses, averaged over each edge's carriers at 300 K", "program": "The DFT code and BoltzTraP2 26.3.1", "known_error": "Without spin–orbit coupling, masses in compounds of Tl, Pb, Bi, Po or At can be far off, and in our tests on two lead chalcogenides were about four times the measured ones or more."}, "notes": ["A carrier's mass is the harmonic mean over directions.", "The distance to the next band is the least at one k-point, among the states within 0.1 eV of the edge.", "Spin–orbit coupling on its heavy atoms can change the masses markedly.", "Coordinates of k are in the reciprocal axes of the conventional cell.", "The remaining notes are on the crystal's structure and ground state.", "With spin–orbit coupling a gap in r²SCAN is usually too narrow, so it needn't be nearer the real one than the gap without."], "caution": "The crystal's structure or ground state is in some doubt; see the notes after the results.", "structure": {"cell": {"a": 5.574, "b": 7.742, "c": 5.408}, "sites": [["Bi", "4c", 0.0472, 0.25, 0.493], ["Ga", "4a", 0, 0, 0], ["O", "4c", 0.4769, 0.25, 0.5863], ["O", "8d", 0.2038, 0.5417, 0.7005]], "relaxed_in": "r²SCAN", "starting_structure": "a calculated one from the Open Quantum Materials Database"}, "values": {"electron_mass_mₑ": 0.83, "electron_masses_by_direction_mₑ": {"along b": 0.61, "along c": 0.97, "along a": 1.0}, "electron_density_of_states_mass_mₑ": 1.7, "effective_density_of_conduction_states_at_300_K_per_cm3": 5.5e+19, "conduction_bottom_at": "Γ", "distance_to_the_next_conduction_band_eV": 0.02, "hole_mass_mₑ": 1.4, "hole_masses_by_direction_mₑ": {"along b": 1.1, "along a": 1.2, "along c": 3.2}, "hole_density_of_states_mass_mₑ": 3.5, "effective_density_of_valence_states_at_300_K_per_cm3": 1.6e+20, "valence_top_at": "near k = (0.4, 0, 0.17)", "distance_to_the_next_valence_band_eV": 0.0}, "ground_state": {"method": "r²SCAN", "program": "dft", "energy_above_hull_meV_per_atom": 74, "magnetic_order": "none"}, "notes_on_the_results": {"notes": ["The remaining notes are on the crystal's structure and ground state.", "Another structure of this formula, a measured one (COD 4002370) in space group Pcca, lies 59 meV per atom below the crystal.", "Without spin–orbit coupling, a wide gap in r²SCAN of an oxide of Bi is typically within about 10% of the measured edge of absorption."]}, "run_times": {"this_property": ["r²SCAN single point with band energies, 6 runs (20 atoms, 36 k-points): from 10 s (bands at 54 k-points) to 23 s (bands at 287 k-points) on 16 vCPUs (AMD EPYC), summing to 1.7 min.", "r²SCAN single point with band energies (20 atoms, 36 k-points, bands at 1 k-point): 9 s on 4 vCPUs (AMD EPYC).", "BoltzTraP2, band interpolation and Boltzmann transport (20 atoms, 6 bands, 803 irreducible k-points): 46 s on 4 vCPUs (Intel Xeon).", "Together these used 31 vCPU-minutes."]}}